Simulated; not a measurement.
{"formula": "NaIrCl6", "space_group": "C2/c", "property": "band gap", "method": {"name": "HSE06, without phonons or spin–orbit coupling", "program": "The DFT code (and the DFT code for the ground state's spin–orbit coupling)", "known_error": "In our one test on a magnet of a 4d or 5d metal HSE06's gap was about 2 eV wider than the measured one, and in 44 magnetic insulators of 3d metals it missed by 0.7 eV on average."}, "notes": ["Whether the gap is direct is judged in the zone of the magnetic cell, which is twice as large as the crystal's primitive cell and folds its bands.", "HSE06 with spin–orbit coupling isn't set up here for magnets.", "Spin–orbit coupling, which is left out, may change this gap.", "An atomic sphere holds only a third to three quarters of a 4d or 5d ion's spin.", "The remaining notes are on the crystal's structure and ground state.", "The ground state's two gaps alone don't show whether spin–orbit coupling has inverted the bands.", "The magnetic orders were compared without spin–orbit coupling, which is strong on Ir, and can change which is lowest.", "r²SCAN+rVV10 can choose the wrong magnetic order, or give one to a crystal that really has none."], "caution": "The crystal's structure or ground state is in some doubt; see the notes after the results.", "values": {"band_gap_eV": 1.04, "gap_type": "direct", "least_direct_gap_eV": 1.04, "band_gap_with_spin_orbit_eV": null, "sizes_of_the_largest_moments_within_atomic_spheres_μB": {"Ir": 0.95, "Cl": 0.13}}, "structure": {"cell": {"a": 9.077, "b": 7.732, "c": 10.762, "beta": 80.2}, "sites": [["Na", "4e", 0, 0.01, 0.25], ["Ir", "4c", 0.25, 0.25, 0], ["Cl", "8f", 0.0177, 0.3329, 0.0946], ["Cl", "8f", 0.1811, 0.2808, 0.8027], ["Cl", "8f", 0.1772, 0.0367, 0.5093]], "relaxed_in": "r²SCAN+rVV10", "starting_structure": "a calculated one from the Alexandria database"}, "ground_state": {"method": "r²SCAN+rVV10", "program": "The DFT code, and the DFT code for spin–orbit coupling, in r²SCAN's locally collinear form", "energy_above_hull_meV_per_atom": 21, "band_gap_eV": 0.11, "band_gap_with_spin_orbit_eV": 0.23, "magnetic_order": "antiferromagnetic"}, "notes_on_the_results": {"notes": ["The remaining notes are on the crystal's structure and ground state.", "The crystal's relaxation moved far from the starting structure.", "By the formula's charges, its Ir has four 5d electrons, and in an octahedron spin–orbit coupling usually leaves such an ion with no moment (J = 0). So the real crystal may well have no moments on Ir, and no order of them. In our tests K₂OsBr₆ and Ba₂YIrO₆ kept their moments even with the coupling, though both are really non-magnetic (Warzanowski et al., doi:10.1103/PhysRevB.108.125120, 2023; and Hammerath et al., arXiv:1707.06027, 2017).", "The two runs' gaps are 0.23 eV with the coupling and 0.12 eV without it. The gap with the coupling is given as it stands, so its difference from the ground state's own gap includes the change of PAW data. The run with the coupling was started afresh, and also from larger moments. They ended up to 1.7 meV per atom apart, and the lowest is given, though there may be lower states. With the coupling, single spins ended up to 34° from their starting order and axis, so its changes include that.", "With spin–orbit coupling, Ir's spin density can point many ways within each atom, and r²SCAN has no unique form for that. The run with it takes the locally collinear form, which follows the spin's direction at each point. The gap and Ir's spin can depend strongly on that choice, and on the code. The projected form, which is the DFT code's default and takes only the spin along one axis, tends to give narrower gaps, and the multicollinear form wider ones. None is known to be the most accurate."]}, "run_times": {"this_property": ["HSE06 single point with band energies, 2 runs (32 atoms, 12 k-points, spin-polarised): 1.7 min (bands at 5 k-points) and 3.4 min (bands at 7 k-points) on 32 vCPUs (Intel Xeon)."]}}